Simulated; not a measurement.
{"material": "amorphous SiO₂/largely crystalline HfO₂ with an oxide layer of 75% Sc and 25% Al", "family": "dipole layers between amorphous silica and largely crystalline hafnia", "design": {"dopant": "Sc", "codopant": "Al", "share": 25}, "added_cations_1e14_per_cm2": {"Al": 1.81, "Sc": 5.44}, "method": "Learned potentials made this structure. NEP89 quenched the two films, and PET-MAD relaxed them, and then, with every mass set to 25 u, melted the middle of the stack at 5000 K, held it at 3200 K for 4.5 ps, cooled it to 1400 K in 9 ps and then to 100 K, and relaxed it. r²SCAN at 500 eV (PAW, Γ point, dipole correction) then relaxed it for up to 12 steps, towards 0.12 eV/Å. Atoms tagged 0 stayed where the potentials put them, and those tagged 2 moved as one body. The undoped stacks' and crystalline oxides' values were calculated beforehand in the DFT code, with the same PAW files. A threshold shift is the vacuum step of a blank, which is the same stack with a layer of HfO₂, less this stack's.", "check_against_measurements": "This method missed its check: for six elements, differences between mean shifts were 0.32 V off, where 0.25 was allowed and predicting no change gives 0.44. That supports a large change's direction, and not its size. The other quantities are unchecked. Measured with Al alone, in other stacks: +40 mV for each 10¹⁴/cm² (Suarez-Segovia et al., IEEE Electron Device Letters), and +0.12 V for 0.56 nm of its oxide (Zheng et al., IEEE Transactions on Electron Devices, 2022). Measured with Sc alone, in other stacks: −0.05 V for a whole film of its oxide, with fixed charge taken out (Adachi et al., ECS Transactions 11(4), 157, 2007).", "limits": "There is no silicon channel, gate metal or fixed charge, and the layer was put at the interface by hand. The potentials have no explicit long-range electrostatics. PET-MAD's energies favour large dipoles more than r²SCAN's do, so it probably exaggerates differences between layers. The slab's free faces can set its gap. The melt's height is fixed by an assumed volume for each oxide, which the added thickness mostly repeats.", "note": "This is one small glass. Its step scatters from glass to glass by 0.6 to 1.2 V, depending on the layer, so only the mean of many is a prediction. A state's shares are as the DFT code divides it among the atoms, and another division would give other shares.", "zero_of_the_shifts": "The blank only adds HfO₂ to HfO₂, which should shift nothing, yet its vacuum step lies 0.26 ± 0.05 V from that of the stack with no layer, for an unknown cause. So the zero of these shifts is unsure by about that much, and those from the blank were mostly more negative than the measured ones. This layer's mean shift is negative from the blank and positive from the stack with no layer, so the calculation doesn't show which way it moves a threshold.", "threshold_shift_of_all_cells_V": {"mean": -0.063, "standard_error": 0.067, "cells": 127, "mean_from_the_stack_with_no_layer": 0.198}, "r2SCAN": {"vacuum_step_hafnia_less_silica_eV": -1.111, "slab_gap_eV": 3.959, "highest_filled_state_shares": {"O": 0.95, "Si": 0.0, "Hf": 0.05, "Al": 0.0, "Sc": 0.0}, "lowest_empty_state_shares": {"O": 0.31, "Si": 0.01, "Hf": 0.16, "Al": 0.01, "Sc": 0.52}, "threshold_shift_V": -0.507, "largest_force_left_eV_per_angstrom": 0.101, "dopants": {"Al": {"effective_coordination_number": 3.89, "oxygen_bond_angstrom": 1.765, "share_of_its_oxygens_on_Si": 0.33, "share_of_its_oxygens_on_Hf": 0.17}, "Sc": {"effective_coordination_number": 5.09, "oxygen_bond_angstrom": 2.094, "share_of_its_oxygens_on_Si": 0.29, "share_of_its_oxygens_on_Hf": 0.68}}, "Si_O_Si_bridges": 45, "oxygens_on_one_Si": 7, "O_O_bonds": 0}, "structure_from_the_learned_potentials": {"cell_angstrom": [10.5, 10.5, 29.0], "elements": "O O O O Si O Si O O O O O Si O O Si Si Si O Si Si O O O Si O Si O O Si O O O Si O O O O O Si Si O O Si O O O O O Si Si O O O O O O Si Si O Si O O O Si Si O O Si O O Si O O Hf Hf O O O O O O O O O Hf Hf O Hf O Hf Hf Hf Hf O O Hf O Hf O O O O O O O O Hf Hf O Hf Hf Hf O O O Hf O O O O O O Hf O Hf O O O O O O Hf Hf O O O Hf O O O O Hf Hf O O O O O Al Sc O O Sc Sc O O Sc O Sc Al O Sc O", "tags": "10110000110111101011100100001110110111110001000101110100000011100101001011211212112221121211122221221211121222221122222121121111121221211112221211111111111111111111", "positions_angstrom": [[4.11, 6.053, 10.994], [8.443, 6.073, 7.974], [7.457, 5.527, 13.052], [5.648, 10.146, 12.355], [9.724, 2.888, 8.455], [2.887, 0.908, 8.159], [4.263, 3.494, 7.127], [10.034, 6.24, 5.964], [0.762, 9.528, 10.165], [0.867, 8.946, 17.732], [4.219, 4.968, 6.46], [9.975, 6.758, 10.26], [3.577, 1.766, 9.374], [6.034, 3.408, 13.811], [1.126, 7.822, 12.002], [7.697, 0.242, 5.985], [2.489, 1.308, 12.05], [8.454, 5.959, 6.34], [9.056, 1.008, 12.632], [3.489, 5.745, 12.459], [6.991, 4.692, 14.357], [3.634, 6.554, 8.322], [2.22, 6.694, 6.158], [1.078, 1.755, 12.635], [1.938, 1.7, 7.073], [7.77, 4.581, 5.75], [6.352, 8.117, 6.244], [4.83, 7.526, 6.1], [7.973, 5.256, 10.458], [5.985, 0.309, 10.939], [8.528, 3.325, 12.155], [3.028, 2.708, 6.371], [8.91, 8.817, 9.099], [9.133, 5.694, 9.375], [8.655, 2.882, 7.267], [9.27, 2.004, 9.83], [6.512, 5.576, 15.588], [3.877, 1.733, 12.872], [2.551, 2.002, 10.59], [8.607, 1.903, 11.304], [7.491, 9.409, 8.628], [9.236, 10.458, 5.541], [0.541, 7.594, 8.058], [1.905, 8.957, 11.143], [6.641, 9.567, 5.512], [3.904, 3.24, 8.719], [10.012, 4.357, 9.09], [6.724, 9.753, 9.988], [6.643, 8.289, 7.827], [3.156, 6.704, 9.84], [8.491, 4.948, 11.947], [2.644, 7.782, 15.88], [7.672, 0.173, 7.619], [0.293, 9.535, 15.093], [0.144, 10.117, 7.826], [0.609, 8.67, 5.657], [5.844, 3.1, 6.956], [0.024, 8.908, 8.906], [0.727, 7.261, 6.458], [7.322, 1.73, 5.432], [0.715, 6.33, 11.371], [3.913, 4.271, 12.883], [1.737, 5.987, 10.099], [1.306, 0.767, 5.901], [0.179, 10.134, 6.196], [4.401, 3.022, 13.7], [0.671, 2.4, 7.874], [10.042, 5.386, 12.275], [3.73, 6.478, 6.724], [7.495, 7.1, 5.698], [4.808, 0.952, 10.024], [7.357, 3.101, 6.339], [5.386, 0.496, 17.922], [2.894, 6.927, 18.996], [7.441, 7.095, 23.139], [2.01, 2.682, 16.204], [5.744, 8.513, 14.939], [8.589, 1.846, 23.567], [4.586, 3.297, 17.909], [8.915, 3.597, 21.754], [2.208, 4.708, 15.804], [10.22, 8.773, 19.956], [3.339, 5.342, 23.565], [0.941, 3.593, 21.562], [0.902, 8.845, 23.52], [2.797, 6.203, 17.031], [0.086, 0.97, 14.222], [8.59, 8.844, 23.568], [8.916, 1.755, 17.293], [6.19, 3.598, 21.555], [0.933, 7.246, 19.37], [6.466, 10.136, 19.269], [5.976, 3.759, 19.237], [7.441, 3.596, 23.141], [3.345, 8.849, 23.564], [6.148, 8.847, 23.509], [4.781, 8.848, 22.034], [8.579, 7.066, 16.6], [10.032, 8.846, 22.045], [3.344, 1.846, 23.563], [6.936, 5.43, 18.513], [3.66, 3.596, 21.746], [3.64, 9.724, 14.555], [7.117, 2.866, 17.504], [3.953, 2.9, 15.232], [3.665, 7.096, 21.754], [10.156, 1.857, 19.901], [4.78, 1.848, 22.034], [7.444, 0.094, 23.141], [0.9, 1.847, 23.522], [10.032, 1.847, 22.046], [2.194, 3.594, 23.144], [0.402, 0.011, 19.146], [2.526, 10.175, 11.98], [8.913, 7.099, 21.749], [6.144, 5.346, 23.511], [2.194, 7.096, 23.145], [6.191, 7.094, 21.553], [0.943, 7.098, 21.56], [5.173, 1.884, 19.992], [3.664, 0.098, 21.747], [8.297, 0.331, 18.538], [2.299, 0.23, 19.342], [2.199, 0.095, 23.146], [0.791, 6.392, 17.515], [5.2, 7.079, 19.198], [0.113, 6.437, 14.807], [0.37, 1.188, 17.367], [9.605, 3.689, 17.8], [0.896, 5.35, 23.513], [1.852, 5.534, 12.514], [8.586, 5.348, 23.564], [4.778, 5.345, 22.036], [3.557, 1.596, 18.813], [6.148, 1.848, 23.508], [4.879, 8.914, 19.952], [10.458, 5.484, 19.887], [0.405, 3.608, 19.345], [4.779, 6.78, 17.23], [8.917, 0.096, 21.755], [0.943, 0.095, 21.565], [6.192, 0.095, 21.555], [10.391, 7.767, 16.16], [10.028, 5.349, 22.04], [3.062, 8.29, 10.22], [6.674, 8.352, 18.333], [3.274, 1.122, 16.917], [8.812, 1.16, 15.375], [6.095, 0.969, 14.833], [3.992, 8.021, 14.713], [0.757, 4.817, 14.15], [1.897, 1.062, 14.976], [8.174, 3.78, 14.995], [2.17, 9.955, 16.064], [7.638, 1.946, 13.973], [2.059, 3.121, 18.381], [0.363, 2.975, 14.997], [5.352, 1.95, 16.51], [4.807, 5.232, 19.945], [8.104, 4.909, 17.018], [5.306, 10.098, 14.06], [3.961, 6.804, 13.54], [6.589, 7.506, 16.441], [7.02, 1.557, 11.226]]}, "structure_after_r2SCAN": {"cell_angstrom": [10.5, 10.5, 29.0], "elements": "O O O O Si O Si O O O O O Si O O Si Si Si O Si Si O O O Si O Si O O Si O O O Si O O O O O Si Si O O Si O O O O O Si Si O O O O O O Si Si O Si O O O Si Si O O Si O O Si O O Hf Hf O O O O O O O O O Hf Hf O Hf O Hf Hf Hf Hf O O Hf O Hf O O O O O O O O Hf Hf O Hf Hf Hf O O O Hf O O O O O O Hf O Hf O O O O O O Hf Hf O O O Hf O O O O Hf Hf O O O O O Al Sc O O Sc Sc O O Sc O Sc Al O Sc O", "tags": "10110000110111101011100100001110110111110001000101110100000011100101001011211212112221121211122221221211121222221122222121121111121221211112221211111111111111111111", "positions_angstrom": [[4.112, 6.022, 10.972], [8.443, 6.073, 7.974], [7.463, 5.492, 13.022], [5.642, 10.122, 12.328], [9.724, 2.888, 8.455], [2.887, 0.908, 8.159], [4.263, 3.494, 7.127], [10.034, 6.24, 5.964], [0.758, 9.515, 10.171], [0.894, 8.912, 17.658], [4.219, 4.968, 6.46], [9.981, 6.766, 10.249], [3.573, 1.768, 9.37], [6.042, 3.358, 13.762], [1.126, 7.795, 11.997], [7.697, 0.242, 5.985], [2.479, 1.301, 12.034], [8.454, 5.959, 6.34], [9.073, 0.981, 12.579], [3.495, 5.71, 12.438], [7.002, 4.636, 14.313], [3.634, 6.554, 8.322], [2.22, 6.694, 6.158], [1.085, 1.788, 12.629], [1.938, 1.7, 7.073], [7.77, 4.581, 5.75], [6.352, 8.117, 6.244], [4.83, 7.526, 6.1], [7.965, 5.261, 10.432], [5.976, 0.302, 10.924], [8.523, 3.303, 12.099], [3.028, 2.708, 6.371], [8.91, 8.822, 9.101], [9.137, 5.699, 9.369], [8.655, 2.882, 7.267], [9.263, 1.984, 9.795], [6.528, 5.517, 15.545], [3.883, 1.701, 12.834], [2.54, 1.993, 10.574], [8.607, 1.88, 11.268], [7.491, 9.409, 8.628], [9.236, 10.458, 5.541], [0.541, 7.594, 8.058], [1.897, 8.938, 11.146], [6.641, 9.567, 5.512], [3.904, 3.24, 8.719], [10.012, 4.357, 9.09], [6.712, 9.744, 9.977], [6.643, 8.289, 7.827], [3.153, 6.687, 9.834], [8.489, 4.922, 11.91], [2.62, 7.71, 15.822], [7.672, 0.173, 7.619], [0.306, 9.486, 15.035], [0.144, 10.117, 7.826], [0.609, 8.67, 5.657], [5.844, 3.1, 6.956], [0.024, 8.908, 8.906], [0.727, 7.261, 6.458], [7.322, 1.73, 5.432], [0.714, 6.308, 11.357], [3.91, 4.231, 12.846], [1.732, 5.97, 10.079], [1.306, 0.767, 5.901], [0.179, 10.134, 6.196], [4.406, 2.987, 13.662], [0.671, 2.4, 7.874], [10.046, 5.346, 12.22], [3.73, 6.478, 6.724], [7.495, 7.1, 5.698], [4.808, 0.961, 10.012], [7.357, 3.101, 6.339], [5.388, 0.466, 17.869], [2.913, 6.871, 18.929], [7.491, 7.071, 23.07], [2.002, 2.628, 16.16], [5.761, 8.465, 14.894], [8.639, 1.821, 23.498], [4.6, 3.271, 17.848], [8.965, 3.572, 21.685], [2.196, 4.651, 15.73], [10.265, 8.744, 19.889], [3.388, 5.317, 23.496], [0.991, 3.568, 21.492], [0.952, 8.82, 23.451], [2.805, 6.128, 16.97], [0.094, 0.918, 14.186], [8.64, 8.819, 23.498], [8.923, 1.715, 17.224], [6.239, 3.573, 21.486], [0.957, 7.209, 19.304], [6.479, 10.113, 19.21], [6.006, 3.732, 19.156], [7.491, 3.571, 23.072], [3.394, 8.824, 23.494], [6.198, 8.822, 23.439], [4.83, 8.823, 21.965], [8.604, 7.027, 16.545], [10.082, 8.822, 21.976], [3.393, 1.822, 23.494], [6.966, 5.394, 18.422], [3.71, 3.571, 21.677], [3.657, 9.67, 14.538], [7.13, 2.828, 17.419], [3.957, 2.859, 15.19], [3.715, 7.072, 21.685], [10.196, 1.825, 19.835], [4.83, 1.823, 21.965], [7.494, 0.07, 23.071], [0.949, 1.823, 23.453], [10.082, 1.822, 21.977], [2.244, 3.57, 23.075], [0.438, -0.022, 19.08], [2.498, 10.168, 11.978], [8.963, 7.074, 21.68], [6.194, 5.322, 23.442], [2.244, 7.071, 23.076], [6.241, 7.07, 21.484], [0.993, 7.074, 21.491], [5.215, 1.857, 19.917], [3.714, 0.074, 21.678], [8.295, 0.308, 18.469], [2.334, 0.188, 19.253], [2.248, 0.071, 23.077], [0.815, 6.345, 17.45], [5.189, 7.06, 19.12], [0.098, 6.35, 14.758], [0.381, 1.15, 17.294], [9.62, 3.638, 17.746], [0.946, 5.326, 23.443], [1.859, 5.512, 12.485], [8.636, 5.324, 23.495], [4.827, 5.321, 21.967], [3.587, 1.559, 18.746], [6.198, 1.824, 23.438], [4.9, 8.892, 19.884], [10.482, 5.453, 19.824], [0.426, 3.579, 19.278], [4.782, 6.752, 17.153], [8.966, 0.071, 21.686], [0.992, 0.07, 21.496], [6.241, 0.07, 21.485], [10.416, 7.711, 16.087], [10.078, 5.324, 21.971], [3.057, 8.27, 10.231], [6.674, 8.33, 18.254], [3.288, 1.086, 16.86], [8.811, 1.101, 15.312], [6.093, 0.925, 14.785], [4.003, 7.967, 14.702], [0.762, 4.732, 14.102], [1.906, 1.01, 14.927], [8.199, 3.726, 14.918], [2.175, 9.906, 16.021], [7.64, 1.885, 13.915], [2.079, 3.093, 18.325], [0.344, 2.911, 14.986], [5.362, 1.916, 16.455], [4.852, 5.206, 19.873], [8.153, 4.879, 16.955], [5.309, 10.046, 14.028], [3.986, 6.759, 13.519], [6.616, 7.454, 16.387], [7.017, 1.54, 11.214]]}, "run_times": ["melt and quench of 2 cells with the learned potential PET-MAD, 64 runs (164 atoms): 2,057 to 5,938 s each on 4 vCPUs (AMD EPYC, Intel Xeon).", "r²SCAN relaxation, 128 runs (164 atoms): 103 to 852 s each on 16 vCPUs (AMD EPYC, Intel Xeon).", "HSE06 single point, 4 runs (164 atoms): 403 to 654 s each on 16 vCPUs (AMD EPYC)."]}